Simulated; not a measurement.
{"formula": "Sr9As4S15", "space_group": "R3m", "property": "second-order optical susceptibility", "method": {"name": "r²SCAN perturbation theory to third order, for the electrons at low frequency with the ions held, on the structure from r²SCAN+rVV10", "program": "The DFT code, with our own scripts for the figures over directions", "known_error": "In our tests on 17 crystals with gaps over 1.5 eV in r²SCAN, a main entry was typically 15% from the one measured with infrared light and at worst 3 times it, in NaNO₂, and small entries were far rougher."}, "notes": ["The response has local fields but no excitons, and keeps r²SCAN's own gap, which is about 2.3 eV on its k-mesh, though a mesh can miss the band edges.", "d is half of χ⁽²⁾, in Voigt's notation with x along a and z along c. Symmetry, and Kleinman's at low frequency, gives the entries that aren't listed, and all change sign in the inverted crystal.", "A powder's d is Kurtz and Perry's root mean square over orientations, which ignores phase matching. The largest d is a size, without its sign.", "The remaining notes are on the crystal's structure and ground state.", "The gap in r²SCAN+rVV10 is typically 20 to 30% too narrow, by our tests."], "structure": {"cell": {"a": 18.093, "c": 7.6}, "sites": [["Sr", "9b", 0.0844, 0.9156, 0], ["Sr", "18c", 0.1065, 0.4221, 0.1534], ["As", "3a", 0, 0, 0.5822], ["As", "9b", 0.1923, 0.8077, 0.7145], ["S", "9b", 0.146, 0.854, 0.3019], ["S", "9b", 0.2522, 0.7478, 0.891], ["S", "9b", 0.2694, 0.7306, 0.3888], ["S", "18c", 0.0264, 0.4197, 0.5011]], "relaxed_in": "r²SCAN+rVV10", "starting_structure": "a guess, made by putting other elements into another crystal's structure, and relaxing or resizing it with learned potentials"}, "values": {"powder_d_pm_per_V": 13.8, "largest_d_with_pump_and_harmonic_polarised_alike_pm_per_V": 28.7, "light_polarised_for_that_d": "along c", "d_pm_per_V": {"d33": -28.7, "d31": -3.75, "d22": 0.77}, "refractive_indices_for_light_polarised": {"across c": 2.265, "along c": 2.238}, "miller_ratio_pm_per_V": 0.201}, "ground_state": {"method": "r²SCAN+rVV10", "program": "dft", "energy_above_hull_meV_per_atom": 0, "magnetic_order": "none"}, "notes_on_the_results": {"notes": ["Miller's ratio is the powder's d over the cube of the mean linear susceptibility. The run bounds its own numerical error at 0.08 pm/V in an entry of d."]}, "run_times": {"this_property": ["r²SCAN DFPT Raman tensors and χ⁽²⁾ with their ground state (28 atoms, 3×3×3 k-mesh, further k-points of its own for the field's response): 6.9 min on 16 vCPUs (Intel Xeon)."]}}